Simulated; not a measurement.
{"formula": "NaCl·2H2O", "space_group": "P2_1/c", "property": "lattice thermal conductivity", "of": {"temperature_K": 600}, "method": {"name": "the phonons' Boltzmann equation with three-phonon, four-phonon and isotope scattering, and wave-like tunnelling between branches, on forces from r²SCAN+rVV10", "program": "The DFT code, phono3py 4.13 and FourPhonon 1.3, with our own scripts for the force constants", "known_error": "In our tests near 300 K, some in PBEsol, crystals that were too anharmonic for this method or had imaginary modes came out at 0.3 to 4 times the measured value."}, "notes": ["An element's sites are numbered in the order in which the structure lists them.", "Wavevectors q are in the reciprocal axes of the conventional cell.", "The remaining notes are on the crystal's structure and ground state.", "The gap in r²SCAN+rVV10 is typically 20 to 30% too narrow, by our tests."], "caution": "Some of these results are doubtful; see the notes after them.", "values": {"conductivity_W_per_m_K": null}, "structure": {"cell": {"a": 6.281, "b": 10.021, "c": 6.423, "beta": 115.24}, "sites": [["Na", "4e", 0.0183, 0.1692, 0.4535], ["O", "4e", 0.2156, 0.6785, 0.8296], ["O", "4e", 0.2319, 0.0101, 0.7345], ["H", "4e", 0.2248, 0.5874, 0.7798], ["H", "4e", 0.2527, 0.0418, 0.8856], ["H", "4e", 0.3744, 0.6955, 0.9451], ["H", "4e", 0.386, 0.5212, 0.2536], ["Cl", "4e", 0.2904, 0.122, 0.2159]], "relaxed_in": "r²SCAN+rVV10", "starting_structure": "a measured one from the Crystallography Open Database"}, "ground_state": {"method": "r²SCAN+rVV10", "program": "dft", "energy_above_hull_meV_per_atom": 6, "magnetic_order": "none"}, "notes_on_the_results": {"notes": ["The conductivity isn't settled, since in displacements as large as thermal motion's at 600 K the cubic forces are 31.9% of the harmonic ones, and we trust force constants of the lattice at rest only up to 30%. The fitted force constants give no imaginary phonon.", "Its phonons' widths are on average 56.8% of their frequencies, counting none as over 100%, where we trust this perturbation theory only up to 8%. Without four-phonon scattering, whose calculated rates are unsure once they are so high, the mean width would be 8.3%. Much of the heat would pass by tunnelling between modes, which this method overestimates in a crystal of weakly bound layers, chains or molecules. The solution itself came to 2.98 W/(m K), as a mean over directions. That and the figures below may be far off, and count as no values. In our tests, crystals that were too anharmonic mostly came out at 0.4 to 0.9 times their measured conductivities, but CuI at 4 times. The force constants were fitted to the forces in 70 randomly displaced supercells, with Born charges found by perturbation theory with r²SCAN.", "By direction, the solution came to 3.03 W/(m K) along a, 2.98 along b and 2.64 along c, and its principal values are 2.57, 2.98 and 3.40. The lowest lies 16° from c. The lowest isn't settled, since much of it is tunnelling between modes, which this method overestimates across weakly bound layers or chains.", "The heat capacity is 2.67 MJ/(m³ K). In displacements as large as classical thermal motion's, the cubic forces are 32% of the harmonic ones. The strongest bonds set that figure, which says little of a loosely held atom. Over all the modes, most of which carry little heat, the phonons' widths are on average 56.8% of their frequencies, and would be 8.3% without four-phonon scattering. Four-phonon collisions make 71% of the scattering of those that carry the heat.", "Half of the heat is carried by phonons below 44 cm⁻¹, and nine tenths below 120, in a spectrum that reaches 3682 and whose widest gap runs from 1675 to 3497. Half is carried by free paths of over 1.1 nm, in modes that hold 0.71% of the heat capacity. Half is carried by phonons that are faster than 2.2 km/s, and half by those that live longer than 0.44 ps. These medians follow whichever modes still carry the heat, so more scattering can raise them.", "By frequency, in steps of 20 cm⁻¹ from zero, the shares of the heat are 9, 36, 18, 17, 6, 5, 3 and 2%, with 5% above 160. By branch, counted from the lowest at each wavevector, the first 6 carry 20, 33, 12, 5, 9 and 1%, and the other 90 together 20%.", "These are the 8 modes with the largest shares of the heat on this mesh of 147 wavevectors, each with its number of equivalent wavevectors, its frequency, speed and lifetime, and their joint share: branch 2 at q = (0, 1/3, 1/7), ×4, 33 cm⁻¹, 2.3 km/s, 2.4 ps, 6.0%; branch 2 at q = (0, 1/3, 0), ×2, 28 cm⁻¹, 2.4 km/s, 2.6 ps, 5.0%; branch 3 at q = (1/7, 0, 0), ×2, 37 cm⁻¹, 4.2 km/s, 1.0 ps, 3.7%; branch 5 at q = (0, 1/3, 1/7), ×4, 63 cm⁻¹, 4.0 km/s, 0.44 ps, 3.4%; branch 1 at q = (1/7, 1/3, −1/7), ×4, 32 cm⁻¹, 2.3 km/s, 1.4 ps, 3.4%; branch 2 at q = (0, 0, 1/7), ×2, 19 cm⁻¹, 2.3 km/s, 2.7 ps, 2.9%; branch 1 at q = (1/7, 0, −1/7), ×2, 20 cm⁻¹, 2.2 km/s, 2.5 ps, 2.5%; branch 2 at q = (1/7, 1/3, 0), ×4, 33 cm⁻¹, 2.3 km/s, 0.86 ps, 2.1%. The modes nearest Γ also stand for the longer waves that the mesh misses, so their shares, and those of the lowest frequencies, depend on the mesh. The four-phonon rates are sampled at random, so the lifetime and share of a mode that is scattered mostly that way can be far off.", "It would be 14% higher without four-phonon scattering, the same with one isotope of each element, and the same by relaxation times, which treat every collision as resisting the flow. Tunnelling between modes gives 96% of it, or 2.9 W/(m K), which is left out of the shares of the heat above. In grains of 100 nm, whose walls scatter every phonon, it is 2.98 W/(m K), or 100% as much. That includes 2.9 W/(m K) of tunnelling, which was calculated again with the walls' scattering added to the modes' widths. Of the heat in those grains, tunnelling aside, half is carried below 45 cm⁻¹ and nine tenths below 121, and the lowest three branches carry 64%. Tunnelling isn't calculated again for the mean values without four-phonon scattering and with one isotope of each element, but is held at 2.9 W/(m K).", "By the fitted force constants, the lowest optical mode at Γ is 59 cm⁻¹, with 41% of its kinetic energy on Cl, 35% on O (18% on O2 and 17% on O1) and 20% on Na; and the lowest mode of the waves that double the cell, at q = (1/2, 0, 0), is 34 cm⁻¹, moving the atoms mostly along b, with 37% of its kinetic energy on Cl, 34% on O (20% on O2 and 14% on O1) and 25% on Na. Under 40 cm⁻¹ the fit can be off by tens of cm⁻¹, and can hide a weak instability. A mode can be low because its atoms are heavy, so these shares needn't show which atom is held most loosely.", "At 600 K its phonons are strongly damped. Heat then also shifts their frequencies, which is left out, and can change the value by a third or more. The widths and the four-phonon share may be too high, and the conductivity too low, since the crystal has stiff bonds, with phonons up to 3682 cm⁻¹, and where such bonds swing, as in a molecular ion, this method can overstate four-phonon scattering. Hydrogen's zero-point motion is large, and its effect on the force constants is left out. In our test, r²SCAN gave LiH 1.5 times its measured conductivity, and NaH 3 times a pressed pellet's.", "A separate calculation of its harmonic spectrum, by frozen waves, found no imaginary mode at its own wavevectors."]}, "run_times": {"this_property": ["Drawing of randomly displaced supercells: 3 s on 4 vCPUs (AMD EPYC).", "r²SCAN+rVV10 single point, 74 runs: from 4 s (96 atoms, 2 k-points) to 17 s (160 atoms, 6 k-points) on 16 vCPUs, summing to 12 min.", "r²SCAN DFPT permittivity and Born charges with their ground state (32 atoms, 32 k-points, further k-points of its own for the field's response): 18 s on 16 vCPUs (AMD EPYC).", "phono3py and FourPhonon, phonon Boltzmann transport with three-phonon scattering and randomly sampled four-phonon processes, after a fit of force constants to given forces (32 atoms, 147 three-phonon q-points): 9.2 min on 16 vCPUs (Intel Xeon).", "Together these used 5.7 vCPU-hours."]}}